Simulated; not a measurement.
{"formula": "SrCa8As6", "space_group": "R-3", "property": "point defect", "of": {"defect": "interstitial Ca"}, "method": {"name": "DD-RSH-CAM supercell at one k-point, with the atoms held where r²SCAN+rVV10 left them after a search in PBEsol, and corrected for its size", "program": "VASP 6.6.1, with our DFT code for the band gap and the permittivities, and pydefect 0.10.1 for the correction"}, "notes": ["Charges from +2 to 0 were calculated, in a supercell of 60 atoms whose images lie 12.0 Å apart. There, at one mean-value k-point, away from Γ, VASP relaxed six defect structures with PBEsol, and then, with r²SCAN+rVV10, the best at each charge that the defect held. A relaxation stops, often at its first step in the second functional, once it is predicted to gain under 4 meV more in the first or 8 meV in the second, and that gain is counted. One that runs out of steps may have up to 50 meV left. The size correction (after Kumagai and Oba) uses a static permittivity of 12.7 to 16.7 by axis.", "Only its likeliest places were calculated, so a lower one may have been missed. Only the nearest neighbours are listed, so longer bonds may be left out.", "A shallow level's depth isn't the hybrid's own, since the model takes its mass and permittivity from the study in r²SCAN.", "The remaining notes are on the crystal's structure and ground state.", "The gap in r²SCAN+rVV10 is typically 20 to 30% too narrow, by our tests."], "caution": "Some of these results are doubtful; see the notes after them.", "structure": {"cell": {"a": 8.282, "c": 21.805}, "sites": [["Sr", "3a", 0, 0, 0], ["Ca", "6c", 0, 0, 0.333], ["Ca", "18f", 0.0006, 0.335, 0.7816], ["As", "18f", 0.0008, 0.3375, 0.9224]], "relaxed_in": "r²SCAN+rVV10", "starting_structure": "a calculated one from the Alexandria database"}, "values": {"host_band_gap_eV": 2.33, "stable_charges": [2, 1, 0], "further_charges_may_be_stable": true, "transition_levels": [{"charges": "+2/+1", "above_valence_band_eV": 2.09, "below_conduction_band_eV": 0.24, "kind": "shallow donor"}, {"charges": "+1/0", "above_valence_band_eV": 2.27, "below_conduction_band_eV": 0.06, "kind": "shallow donor"}]}, "ground_state": {"method": "r²SCAN+rVV10", "program": "our DFT code", "energy_above_hull_meV_per_atom": 20, "magnetic_order": "none"}, "notes_on_the_results": {"notes": ["VASP then ran DD-RSH-CAM on two of the defect's structures and on the perfect cell, with the atoms held. Those are the states that were stable in r²SCAN or might become so, and the hybrid hasn't tested any other charge. The valence-band top is the perfect cell's highest level, moved by r²SCAN's step from its k-point to the true top, and the gap of 2.3 eV is DD-RSH-CAM's by our DFT code. DD-RSH-CAM's share of exact exchange falls from 100% at short range to 15% at long range, which is the inverse of the crystal's electronic permittivity, and is half way between at 0.4 Å.", "As the Fermi level rises through the gap, the defect's charge goes from +2 to +1, then 0. (+2/+1) is shallow: no deeper state of its electron was found, and a hydrogen-like model with a calculated band mass of 0.85 free-electron masses binds it by roughly 0.24 eV. (+1/0) is shallow: no deeper state of its electron was found, and a hydrogen-like model with a calculated band mass of 0.85 free-electron masses binds it by roughly 0.059 eV. No negative state was found to be stable in the gap.", "Counting from the valence-band top, the study from r²SCAN+rVV10's energies, in HSE06's gap of 2.0 eV, has (+2/+1) shallow, about 0.24 eV from the conduction-band bottom by a hydrogen-like model; (+1/0) shallow, about 0.059 eV from the conduction-band bottom by a hydrogen-like model.", "At a charge of +2, it has 6 As at 3.13 to 3.24 Å, 7 Ca at 3.23 to 3.58 Å and 1 Sr at 3.70 Å.", "In DD-RSH-CAM some of the charge is in a band at a charge of +1, so that state is left out.", "No run was made at a negative charge, since the search stops where PBEsol shows no level of the defect's own for more electrons, so such a state isn't ruled out.", "These further numbers aren't settled. A state at a charge of +1 isn't counted, since some of the charge is in a band. If it is counted, then by DD-RSH-CAM's own states, at +2 and +1, (+2/+1) lies 0.36 eV below the conduction-band bottom. The energy of so spread an electron depends on the cell. At its one k-point, the perfect crystal's lowest empty level lies 0.24 eV above the conduction-band bottom, and the electron gains up to 0.22 eV by exchange with itself."], "on_the_method": {"known_error": "This sort of defect wasn't checked systematically, but donors' levels deeper than 0.1 eV were 0.4 eV from measured ones on average, and anion vacancies' 0.2 eV."}}, "run_times": {"this_property": ["Our DFT code, r²SCAN DFPT permittivity and Born charges with their ground state (15 atoms, 50 k-points, further k-points of its own for the field's response): 25 s on 16 vCPUs (AMD EPYC).", "Our DFT code, RPA@r²SCAN dielectric matrix at one q-point with its ground state (15 atoms, 1 k-point, 1,801 empty bands, 150 eV screening cutoff): 1.8 min on 16 vCPUs (Intel Xeon).", "Our DFT code, DD-RSH-CAM single point (15 atoms, 3×3×3 k-mesh): 95 s on 16 vCPUs (Intel Xeon).", "Our DFT code, DD-RSH-CAM's screened stand-in single point with band energies (15 atoms, 3×3×3 k-mesh, bands at 4 k-points): 2.5 min on 16 vCPUs (Intel Xeon).", "Our DFT code, r²SCAN single point, 2 runs (15 atoms): 11 s (3×3×3 k-mesh) and 18 s (98 k-points) on 4 vCPUs (AMD EPYC).", "Our DFT code, r²SCAN single point with band energies, 2 runs (15 atoms, 3×3×3 k-mesh): 10 s (bands at 31 k-points) and 11 s (bands at 44 k-points) on 16 vCPUs (AMD EPYC).", "Our DFT code, r²SCAN single point with band energies (15 atoms, 3×3×3 k-mesh, bands at 7 k-points): 15 s on 4 vCPUs (AMD EPYC).", "Our DFT code, HSE06 single point with band energies (15 atoms, 3×3×3 k-mesh, bands at 4 k-points): 1.8 min on 16 vCPUs (AMD EPYC).", "Our DFT code, r²SCAN single point with band energies (15 atoms, 4×4×4 k-mesh, bands at 4 k-points): 9 s on 4 vCPUs (AMD EPYC).", "Our DFT code, r²SCAN DFPT Γ-point phonons, permittivity and Born charges with their ground state (15 atoms, 50 k-points, further k-points of its own for the field's response): 70 s on 16 vCPUs (Intel Xeon).", "pydefect, finite-size charge corrections, 7 runs: 2 to 4 s each on 4 vCPUs, summing to 17 s.", "Its runs, timed or not, include those on the perfect crystal, and the semilocal search for the defect's structures."]}}